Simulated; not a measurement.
{"title": "A matched pair for the selective deposition of Ru: Ru(dmpd)₂, with no inhibitor, on Ru(0001) and on TiO₂", "precursor": "Ru(dmpd)₂ [bis(2,4-dimethylpentadienyl)ruthenium]", "co-reactant": "H₂ [hydrogen]", "series": ["Selective deposition: each precursor, with no inhibitor, on two surfaces. The first is bare Ru(0001), and the second is amorphous TiO₂ with 4.1 OH per nm²", "Selective deposition: Ru(dmpd)₂ [bis(2,4-dimethylpentadienyl)ruthenium], with no inhibitor, on two surfaces. The first is bare Ru(0001), and the second is each member in turn"], "method": "Plane-wave PAW DFT, on periodic slabs. Learned potentials quenched any glass and proposed the poses and paths, and r²SCAN+rVV10 refined the lowest, so it gives the structures, bond lengths and charges. The other functionals' energies are single points on those structures, with hybrids only where the slab has a gap. A lower pose or path may exist, and only a few sorts of first reaction were searched.", "known_errors": "Such calculations failed our test of whether they predict a measured selectivity. A kinetic rule, which we fixed beforehand, turned their energies into a call of growth on one surface, on the other, or with no selectivity. It was right for 22 of 50 published cases (44%), where always saying “no selectivity” is right for 25. Of the 25 selective cases it got 6 and had 3 backwards, and it called 9 of the other 25 selective. Where all the functionals agreed it was right for 19 of 38. On 24 further cases it got 11, as does that same guess. This tests the slabs, the energies and that rule together, and says nothing of any one energy's accuracy. The simpler comparisons of rates that are given here weren't tested themselves, and neither they nor the methods' agreement should be read as a forecast of whether or where a film grows. Each surface is one small, ideal patch, which is taken to stay as it is. A rate is that of the most reactive site that was found, however scarce, so a face with few such sites can seem as reactive as one with many. Steps, grain boundaries, dirt, later reactions, the precursor's decomposition in the gas and the growth of nuclei are left out, so a ratio of first steps' rates isn't a film's selectivity. This method's transition states missed our check against measurements: r²SCAN+rVV10 put 18 of 19, mostly of small molecules on silicon and metals, lower against the gas than experiments do, and was off by 0.38 eV on average (76% of their mean size, or 3.7 decades in a rate at 250 °C), and rev-vdW-DF2 by 0.30 eV (59%). A second check judged r²SCAN+rVV10's mean errors by pass marks that we fixed beforehand. Its measurements are mostly of small molecules, and its desorptions mostly of weakly bound ones, near 200 K. The 55 free-energy barriers to desorption from metals were 22% off, mostly too high, which passes, but is no better than guessing one value for all (rev-vdW-DF2 was 30% off, mostly too low, and misses). Without Au and Ag r²SCAN+rVV10's error is 32%, which would miss. The 31 on bare oxides and graphite were 18% off, which passes (rev-vdW-DF2 was 29% off, and misses). The 20 prefactors of desorption were 1.5 decades off, mostly too high, which only just passes, but is no better than guessing one value for all. The 16 free-energy barriers to a first reaction on metals were 26% off, mostly too low, which misses (rev-vdW-DF2 was 26% off, mostly too low, and misses). The 14 free-energy barriers to a layer's decomposition on metals were 51% off, mostly too high, which misses, and is no better than guessing one value for all (rev-vdW-DF2 was 50% off, and misses). The worst was four times too high, in a perfect layer that left its fragments no free site, and 3 more layers gave no value. The 10 chances that a precursor reacts at a collision were 4.2 decades off, too high in 8, which misses, and is no better than guessing one value for all (rev-vdW-DF2 was 4.0 decades off, too high in 8, and misses). About half of those references are our estimates from the dose that saturates a face, whereas the calculation is for its best site. The 12 chances that H₂ or CH₄ reacts at a collision with a metal were 1.6 decades off, too high in 12, which passes (rev-vdW-DF2 was 1.0 decades off, too high in 10, and passes). The 43 full layers' densities were 27% off, which misses. On metals the outcome was right for 42 of 43 molecules that react on heating, and 18 of 27 that leave whole, which misses. Another 5 of its slowest cases hadn't ended. No rate was checked for a precursor of Mo, Ru or Hf, on a native oxide, or for any precursor on a layer.", "definitions": "Energies are electronic ones, in eV, with no zero-point term. A binding energy, a top and a reaction energy count from the surface and the molecule apart, and are negative where they lie lower. A reaction's top is its highest saddle, or what stands in for one, and its products may lie higher still. Its barrier is that top above the whole molecule's bound state, as it's given. No barrier was searched between that state and the gas or a path's start, so the desorption barrier is taken as the binding's size. A reaction's values are those of the site where its path was followed, and its product may lie lower at another. A table of the fastest reaction's rates takes each method's own fastest at each temperature. A star marks what is bound to the surface, and ·H a molecule or ligand that has taken up a hydrogen.", "rates": {"about": "Rates are by transition-state theory, from each named method's energies on r²SCAN+rVV10's structures, with a value for each temperature. The spread is the range of the methods' logarithms. rev-vdW-DF2 and optB88-vdW are close kin, so their agreement shows little. Gases are ideal, with their translation, rigid rotation, symmetry number and spin. Calculated vibrations are r²SCAN+rVV10's harmonic ones, of the whole molecule and of the surface's light atoms that it engages. A small imaginary one counts as real, and any under 50 cm⁻¹ is raised to that. Estimated vibrations come from a rule of ours, which turns a gas's rigid motions into soft vibrations and is fitted to calculated ones, so their prefactors are only typical ones. On 919 calculated states, most of them outside that fit, it misses the free energy's thermal part by 12% on average (about 13-fold in a rate at 280 °C), and by far more with bulky ligands, so it's shifted to match a like calculated state where there is one. Where H₂ meets a precursor's fragment, the estimate for a top or an added product is instead the median of the like calculated ones, which misses those by 7% on average. Every site is taken to cover 0.2 nm², to match the calculated one, to ignore its neighbours and to trap each molecule that strikes it while it's empty. Desorption follows from that by detailed balance. “At once” marks a constant over kT/h, about 10¹³ s⁻¹, where this theory fails and no spread is given. A reaction's rate is how fast an unreacted site is converted for good, if that were its only reaction. A product can fall back until its by-product leaves, or until a further step uses it up, which is assumed to take a second. Only the time that a site spends unreacted is counted, so a rate can exceed that step's. An H atom that splits off an arriving molecule on a metal is assumed not to return. The rate includes the wait for a molecule, so it can't exceed the collisions, and methods that all reach that limit may still differ on the barrier. Tunnelling, other conformers and a weakly bound molecule's free gliding are left out, so the spread isn't the whole error. These are single steps on an ideal face, and not rates of growth.", "celsius": [150, 250, 350], "pressures_Pa": {"precursor": 10, "co-reactant": 100}}, "surfaces": {"Ru(0001)": {"is": "bare Ru(0001)", "work_function_eV": {"r²SCAN+rVV10": 5.15}}, "TiO₂": {"is": "amorphous TiO₂ with 4.1 OH per nm²", "note": "This is one patch of 1.5 nm² of one glass, whose sites differ from each other and from other patches'. It has a hollow about 5 Å deep. In r²SCAN+rVV10 its three water molecules gain 1.35, 1.05 and 0.44 eV in turn, so the last is too weakly bound to stay even in moist air, and the second would probably desorb in a hot, dry reactor.", "slab's_band_edges_from_the_vacuum_eV": {"r²SCAN+rVV10": {"highest_filled": -7.82, "lowest_empty": -4.6}, "HSE06-D3(BJ)": {"highest_filled": -8.55, "lowest_empty": -4.15}}}}, "precursor_on_the_clean_surfaces": {"Ru(0001)": {"cell": "1.01 nm², 64 atoms before the gas, 3×3 k-points and 510 eV", "doubts": ["Some of these results are doubtful; see the notes after them."], "whole_molecule": {"shortest_distances_Å": {"its Ru to the face's Ru": 2.62, "its C to the face's Ru": 2.16}, "its_most_stretched_bond": "Ru–C, by 91%", "bader_charge_of_the_bound_molecule_e": -0.93, "binding_energy_eV": {"r²SCAN+rVV10": -3.71, "rev-vdW-DF2": -3.01, "optB88-vdW": -2.71, "spread": "1.00 eV (27%)"}, "vibrations": "calculated", "desorption": {"log10_prefactor_per_second_at_250_C": 19.7, "log10_rate_constant_per_second": {"r²SCAN+rVV10": [-27.1, -18.2, -12.1], "rev-vdW-DF2": [-18.8, -11.4, -6.5], "optB88-vdW": [-15.1, -8.5, -4.0], "spread": [12.0, 9.7, 8.1]}}}, "fastest_reaction_by_r²SCAN+rVV10_at_250_C": {"equation": "Ru(dmpd)₂ → C₁₄H₂₁Ru* + H*, by C–H scission", "doubts": ["Some of these results are doubtful; see the notes after them."], "sort": "scission of one of its C–H bonds", "lengths_at_its_top_Å": {"C–H, parting": 1.42}, "bader_charge_of_the_gas's_atoms_at_its_end_e": -1.31, "barrier_eV": {"r²SCAN+rVV10": 0.06, "rev-vdW-DF2": 0.06, "optB88-vdW": 0.1, "spread": "0.04 eV"}, "top_eV": {"r²SCAN+rVV10": -3.65, "rev-vdW-DF2": -2.96, "optB88-vdW": -2.6, "spread": "1.05 eV (29%)"}, "reaction_energy_eV": {"r²SCAN+rVV10": -4.45, "rev-vdW-DF2": -3.7, "optB88-vdW": -3.37, "spread": "1.08 eV (24%)"}, "vibrations": "calculated", "notes_on_the_results": {"doubts": ["On its path the molecule comes near its periodic image, so the values include that contact.", "Its reaction energy is that of a lower form of the product, to which no way was calculated."]}}, "log10_rate_of_the_fastest_reaction_per_site_per_second": {"r²SCAN+rVV10": [4.2, 4.1, 4.1], "rev-vdW-DF2": [4.2, 4.1, 4.1], "optB88-vdW": [4.2, 4.1, 4.1], "spread": [0.0, 0.0, 0.0]}, "notes_on_the_results": {"doubts": ["The bound molecule comes within 2.5 Å of its periodic image, so its energy includes that contact.", "The bound molecule has a bond far longer than in the gas (Ru–C, by 91%), so it's only loosely called whole. Its binding, and the barriers that count from it, are those of a molecule that has already opened or partly come apart."]}}}, "co_reactant_on_the_clean_surface": {"Ru(0001)": {"cell": "1.01 nm², 64 atoms before the gas, 3×3 k-points and 510 eV", "doubts": ["Some of these results are doubtful; see the notes after them."], "whole_molecule": {"shortest_distances_Å": {"its H to the face's Ru": 1.7}, "its_most_stretched_bond": "H–H, by 28%", "bader_charge_of_the_bound_molecule_e": -0.07, "binding_energy_eV": {"r²SCAN+rVV10": -0.68, "rev-vdW-DF2": -0.51, "optB88-vdW": -0.43, "spread": "0.25 eV (37%)"}, "vibrations": "calculated", "desorption": {"log10_prefactor_per_second_at_250_C": 14.7, "log10_rate_constant_per_second": {"r²SCAN+rVV10": [7.1, 8.5, 9.5], "rev-vdW-DF2": [9.1, 10.2, 10.9], "optB88-vdW": [10.1, 11.0, 11.6], "spread": [3.0, 2.5, 2.1]}}}, "fastest_reaction_by_r²SCAN+rVV10_at_250_C": {"equation": "H₂ → H* + H*", "doubts": ["Some of these results are doubtful; see the notes after them."], "sort": "scission of its H–H bond", "lengths_at_its_top_Å": {"H–H, parting": 1.17}, "bader_charge_of_the_gas's_atoms_at_its_end_e": -0.56, "barrier_eV": {"r²SCAN+rVV10": 0.02, "rev-vdW-DF2": 0.03, "optB88-vdW": 0.04, "spread": "0.02 eV"}, "top_eV": {"r²SCAN+rVV10": -0.66, "rev-vdW-DF2": -0.48, "optB88-vdW": -0.38, "spread": "0.28 eV (42%)"}, "reaction_energy_eV": {"r²SCAN+rVV10": -1.38, "rev-vdW-DF2": -1.17, "optB88-vdW": -1.04, "spread": "0.34 eV (25%)"}, "vibrations": "calculated", "notes_on_the_results": {"doubts": ["By r²SCAN+rVV10 at 250 °C its H could return within a second, so its rate holds only if that H is carried off."]}}, "log10_rate_of_the_fastest_reaction_per_site_per_second": {"r²SCAN+rVV10": [6.3, 6.2, 6.2], "rev-vdW-DF2": [6.3, 6.2, 6.2], "optB88-vdW": [6.3, 6.2, 6.2], "spread": [0.0, 0.0, 0.0]}, "notes_on_the_results": {"doubts": ["The bound molecule has a bond far longer than in the gas (H–H, by 28%), so it's only loosely called whole."]}}}, "co_reactant_on_what_the_precursor_leaves_at_250_C": {"TiO₂": {"the_fragment": "It's the product of O–H* + Ru(dmpd)₂ → O–Ru(dmpd)* + Hdmpd. The fragment is taken as given. By r²SCAN+rVV10 at 250 °C and 10 Pa it forms at 10^2.9 s⁻¹ for each site. That first reaction has doubts of its own. An atom that is called the face's may be the fragment's.", "cell": "1.46 nm², 135 atoms before the gas, 1×1 k-points and 540 eV", "whole_molecule": {"shortest_distances_Å": {"its H to the face's Ru": 1.77}, "its_most_stretched_bond": "H–H, by 12%", "bader_charge_of_the_bound_molecule_e": 0.03, "binding_energy_eV": {"r²SCAN+rVV10": -0.48, "rev-vdW-DF2": -0.37, "optB88-vdW": -0.38, "HSE06-D3(BJ)": -0.54, "spread": "0.17 eV (35%)"}, "vibrations": "calculated", "desorption": {"log10_prefactor_per_second_at_250_C": 15.3, "log10_rate_constant_per_second": {"r²SCAN+rVV10": [10.9, 11.8, 12.3], "rev-vdW-DF2": [12.2, 12.8, "at once"], "optB88-vdW": [12.1, 12.7, 13.1], "HSE06-D3(BJ)": [10.2, 11.1, 11.8], "spread": [2.0, 1.7, null]}}}, "fastest_reaction_by_r²SCAN+rVV10_at_250_C": {"equation": "Ru(dmpd)* + H₂ → RuH(dmpd)* + H*, with that H on an atom that held the fragment", "doubts": ["Some of these results are doubtful; see the notes after them."], "sort": "scission of its H–H bond across the fragment's bond to the face", "lengths_at_its_top_Å": {"H–H, parting": 1.04, "H–O, forming": 1.29, "Ru–H, forming": 1.75}, "bader_charge_of_the_gas's_atoms_at_its_end_e": 0.34, "barrier_eV": {"r²SCAN+rVV10": 0.57, "rev-vdW-DF2": 0.55, "optB88-vdW": 0.6, "HSE06-D3(BJ)": 0.61, "spread": "0.06 eV (11%)"}, "top_eV": {"r²SCAN+rVV10": 0.1, "rev-vdW-DF2": 0.18, "optB88-vdW": 0.21, "HSE06-D3(BJ)": 0.07, "spread": "0.14 eV (140%)"}, "reaction_energy_eV": {"r²SCAN+rVV10": -0.66, "rev-vdW-DF2": -0.52, "optB88-vdW": -0.53, "HSE06-D3(BJ)": -0.67, "spread": "0.15 eV (23%)"}, "vibrations": "calculated", "log10_prefactor_per_second_at_250_C": 12.7, "notes_on_the_results": {"doubts": ["By r²SCAN+rVV10 at 250 °C its product mostly falls back, so its rate rests on the assumed further step, and would be higher if that is quicker."]}}, "log10_rate_of_the_fastest_reaction_per_site_per_second": {"r²SCAN+rVV10": [-3.4, -4.6, -5.4], "rev-vdW-DF2": [-5.1, -6.0, -6.5], "optB88-vdW": [-5.0, -5.9, -6.5], "HSE06-D3(BJ)": [-3.3, -4.5, -5.3], "spread": [1.8, 1.5, 1.2]}, "other_reactions": [{"equation": "Ru(dmpd)* + H₂ → RuH* + Hdmpd", "doubts": ["Some of these results are doubtful; see the notes after them."], "r²SCAN+rVV10": {"top_eV": -0.14, "reaction_energy_with_the_by_product_in_the_gas_eV": 3.14, "the_same_with_the_product_settled_to_a_lower_form_which_the_rates_do_not_use_eV": 0.66}, "notes_on_the_results": {"doubts": ["At 250 °C its product mostly falls back.", "Its rate has the by-product leave before the product takes its settled form. If the two go together, the reaction may last more readily than its rate says, by up to 10.4 decades in r²SCAN+rVV10 at 250 °C."]}}]}}, "comparison": {"about": "These are calculated steps on ideal slabs, and no forecast of whether or where a film grows, even where the methods agree. A rule that we built on such steps called 22 of 50 published cases of selective deposition rightly (44%), where always saying “no selectivity” gets 25. What follows comes from the same states as the rates above. The precursor's uptake is how often an empty site gains it for at least a second. Where the bound molecule stays that long, every collision is assumed to count, less any that a calculated saddle before that state turns back. Otherwise it's the collisions times the chance of its likeliest reaction that leaves its central atom there. It has a range where a product can fall back or carry that atom off, or where the whole molecule, if it ignored its neighbours, would fill most sites but leaves within a second, as the further step that uses that state up takes a second or no time. Where r²SCAN+rVV10 has a by-product leave within that second, its calculated exit is the further step, and gives no range.", "log10_of_the_precursor's_uptake_on_Ru(0001)_over_that_on_TiO₂": {"r²SCAN+rVV10": ["0.0 to 1.6", 1.3, 1.7], "rev-vdW-DF2": [2.6, 2.8, 3.3], "optB88-vdW": [0.1, 0.1, 0.1], "spread": [2.6, 2.7, 3.2]}, "at_250_C": "By r²SCAN+rVV10, on Ru(0001) the precursor binds by 3.7 eV and stays, and is assumed to be taken up at every collision, which is an upper limit, as any barrier on its way in is left out. On Ru(0001) its bound state already has a bond far longer than in the gas, and so is partly reacted. On TiO₂ the precursor is taken up by reacting (O–H* + Ru(dmpd)₂ → O–Ru(dmpd)* + Hdmpd), at about 10^3 s⁻¹. On TiO₂ part of that reaction's way has no calculated top, so the rate may be too high. Its calculated uptake is at least tenfold faster on Ru(0001) by r²SCAN+rVV10 and rev-vdW-DF2, but within tenfold on the two by optB88-vdW. It's over 1 s⁻¹ on both by all 3 methods."}}